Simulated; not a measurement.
{"formula": "NiPt2Se6", "space_group": "C2/m", "property": "Seebeck coefficient against doping and temperature", "of": {"carriers": "electrons"}, "method": {"name": "Boltzmann equation at a constant relaxation time, on HSE06's bands with spin–orbit coupling, as our own script fitted them to its levels and r²SCAN's", "program": "The DFT code and BoltzTraP2 26.3.1", "known_error": "In our tests on five undoped semimetals at 300 K, it had the wrong sign in two, and missed the measured coefficients by 8 to 79 μV/K, while it gave another, Fe₂VAl, a false gap of about 1 eV. In later tests with the DFT code on ScAs and WSi₂, whose bands overlap by over 1 eV, it had the right signs, and missed their small coefficients by up to 7 μV/K. In our tests on 16 doped crystals with gaps under 1 eV in r²SCAN, it missed 66 measured coefficients by 20 μV/K in the median, and nine in ten by under 70."}, "notes": ["BoltzTraP2 interpolated the bands from 584 k-points that symmetry leaves distinct, and misses further points near the edges by about 1 meV.", "Each mass is that of one parabolic band with as many electrons and the same conductivity or Seebeck coefficient. Those are of the electrons alone, and count the undoped crystal's own among them.", "The values without an axis are for grains of all orientations side by side. In so low a symmetry the axes are the conductivity's principal ones, which are found anew at each doping and temperature.", "While one sign of carrier conducts, the coefficient depends on how the relaxation time changes with energy, and not on its length. The second set of values has scattering in proportion to the density of states, which in doped crystals missed measurements by more, nearly always falling short, and sometimes had the wrong sign.", "The highest power factor is sought among the dopings of 10¹⁷ to 10²¹ per cm³ that give the coefficient the carriers' own sign, and leave the Fermi level within 0.5 eV of the gap.", "Doping only moves the Fermi level in the static crystal's bands, which is crude at 10²¹ per cm³. Phonon drag and polarons are left out, and whether the crystal can be so doped or so heated isn't calculated."], "caution": "Some of these results are doubtful; see the notes after them.", "values": {"net_doping_per_cm3": [1e+18, 1e+19, 1e+20, 1e+21], "seebeck_coefficient_microvolt_per_K": {"300 K": [-190, -302, -186, -58], "600 K": [-119, -146, -232, -103], "900 K": [-90, -99, -164, -132]}, "seebeck_coefficient_with_scattering_by_density_of_states_microvolt_per_K": {"300 K": [-147, -154, -73, -29], "600 K": [9, -11, -104, -51], "900 K": [49, 44, -10, -64]}, "seebeck_coefficient_by_axis_microvolt_per_K": {"best conducting": {"300 K": [-47, -261, -183, -68], "600 K": [-3, -32, -258, -111], "900 K": [4, -4, -193, -139]}, "second": {"300 K": [-288, -321, -200, -60], "600 K": [-180, -205, -247, -108], "900 K": [-122, -132, -111, -141]}, "third": {"300 K": [-321, -330, -174, -39], "600 K": [-224, -239, -183, -81], "900 K": [-188, -192, -187, -108]}}, "conductivity_over_relaxation_time_1e18_per_ohm_m_s": {"300 K": [0.42, 0.91, 7.3, 58], "600 K": [3.4, 3.6, 7.2, 51], "900 K": [8.3, 8.4, 10, 44]}, "conductivity_over_relaxation_time_by_axis_1e18_per_ohm_m_s": {"best conducting": {"300 K": [0.55, 0.98, 7.5, 72], "600 K": [4.2, 4.2, 8.0, 64], "900 K": [9.6, 9.6, 11, 55]}, "second": {"300 K": [0.35, 0.87, 7.4, 59], "600 K": [3.3, 3.5, 7.2, 53], "900 K": [8.8, 9.0, 10, 46]}, "third": {"300 K": [0.34, 0.87, 7.0, 43], "600 K": [2.7, 3.0, 6.6, 37], "900 K": [6.4, 6.6, 8.9, 30]}}, "undoped_seebeck_coefficient_microvolt_per_K": {"300 K": -147, "600 K": -115, "900 K": -89}, "undoped_seebeck_coefficient_with_scattering_by_density_of_states_microvolt_per_K": {"300 K": -131, "600 K": 12, "900 K": 50}, "undoped_seebeck_coefficient_by_axis_microvolt_per_K": {"best conducting": {"300 K": 4, "600 K": 1, "900 K": 5}, "second": {"300 K": -258, "600 K": -177, "900 K": -121}, "third": {"300 K": -302, "600 K": -222, "900 K": -187}}, "undoped_conductivity_over_relaxation_time_1e18_per_ohm_m_s": {"300 K": 0.39, "600 K": 3.4, "900 K": 8.3}, "undoped_conductivity_over_relaxation_time_by_axis_1e18_per_ohm_m_s": {"best conducting": {"300 K": 0.55, "600 K": 4.2, "900 K": 9.6}, "second": {"300 K": 0.32, "600 K": 3.3, "900 K": 8.8}, "third": {"300 K": 0.31, "600 K": 2.7, "900 K": 6.4}}, "undoped_carriers_of_each_sign_per_cm3": {"300 K": 3.2e+18, "600 K": 3.3e+19, "900 K": 9.3e+19}, "fermi_level_above_the_conduction_band_bottom_eV": {"300 K": [-0.04, -0.01, 0.06, 0.2], "600 K": [-0.05, -0.05, 0.01, 0.18], "900 K": [-0.08, -0.07, -0.03, 0.15]}, "conductivity_mass_in_electron_masses": {"300 K": [0.35, 0.35, 0.39, 0.49], "600 K": [0.44, 0.44, 0.45, 0.55], "900 K": [0.54, 0.55, 0.55, 0.66]}, "seebeck_mass_in_electron_masses": {"300 K": [1.4, 1.5, 1.8, 2.0], "600 K": [1.9, 1.9, 1.9, 1.9], "900 K": [1.9, 1.9, 1.9, 1.8]}, "highest_power_factor_over_relaxation_time_1e10_W_per_m_K2_s": {"300 K": 30, "600 K": 64, "900 K": 79}, "doping_at_that_power_factor_per_cm3": {"300 K": 3e+20, "600 K": 5e+20, "900 K": 7e+20}, "seebeck_coefficient_at_that_power_factor_microvolt_per_K": {"300 K": -124, "600 K": -155, "900 K": -152}, "gap_of_these_bands_eV": 0.11}, "structure": {"cell": {"a": 11.581, "b": 3.628, "c": 10.14, "beta": 113.79}, "sites": [["Ni", "2a", 0, 0, 0], ["Pt", "4i", 0.3363, 0, 0.6705], ["Se", "4i", 0.0031, 0, 0.237], ["Se", "4i", 0.3259, 0, 0.4181], ["Se", "4i", 0.3514, 0, 0.923]], "relaxed_in": "r²SCAN+rVV10", "starting_structure": "a calculated one from the Alexandria database"}, "ground_state": {"method": "r²SCAN+rVV10", "program": "dft", "energy_above_hull_meV_per_atom": 30, "magnetic_order": "none"}, "notes_on_the_results": {"notes": ["The bands are r²SCAN's, corrected by a fit to HSE06's own levels at 39 k-points. Near the edges the fit misses a point that is left out of it by about 8 meV, on average.", "The bands have a gap of 0.11 eV, against an overlap of 0.08 eV in r²SCAN with spin–orbit coupling. A narrow gap or an overlap can change much with the method, and these results with it.", "Within 0.3 eV of their bottom, the conduction bands have minima at a point near k = (0.44, 0, 0.02) (2 valleys), at a point near k = (0, 0.5, 0) (2 valleys, 0.04 eV higher), at a point near k = (0.74, 0.26, 0.02) (4 valleys, 0.05 eV higher), at a point near k = (0.25, 0.25, 0) (4 valleys, 0.09 eV higher) and further off at other points. Here k is in the reciprocal axes of the conventional cell. Valleys with a barrier of under 15 meV between them count as one.", "If the real crystal has a gap, even HSE06 may leave it too narrow or closed, since the structure was relaxed without one, which can move the bonds that set it.", "The undoped crystal's own electrons and holes change the coefficient by 10 μV/K or more up to 10¹⁹ per cm³ at 300 K, up to 10²⁰ at 600 K and up to 10²⁰ at 900 K, and the second set's often at heavier doping and lower temperature too. Those values hang on the gap, and on giving electrons and holes the same relaxation time.", "The undoped values hang on the gap, and the coefficient above all on the assumption that electrons and holes have the same relaxation time. At 600 and 900 K the two sets disagree even in its sign, so the bands alone don't settle it.", "The remaining notes are on the crystal's structure and ground state.", "The ground state's bands, in r²SCAN+rVV10, touch or overlap only slightly, and that functional can close a real gap.", "Spin–orbit coupling takes the ground state's density of states at the Fermi level from 0.11 to 0.14 per eV per atom."]}, "run_times": {"this_property": ["r²SCAN single point (9 atoms, 54 k-points): 10 s on 4 vCPUs (Intel Xeon).", "r²SCAN single point (9 atoms, 540 k-points): 14 s on 16 vCPUs (AMD EPYC).", "r²SCAN single point with band energies, 3 runs (9 atoms, 288 k-points): from 6 s (bands at 38 k-points) to 33 s (bands at 316 k-points) on 16 vCPUs, summing to 55 s.", "r²SCAN+SOC single point with band energies, 10 runs (9 atoms, 288 k-points): from 19 s (bands at 27 k-points) to 95 s (bands at 96 k-points) on 16 vCPUs, summing to 9.4 min.", "Gaussian-process model of a hybrid's correction to the bands, 3 runs: 2 s each on 4 vCPUs (AMD EPYC), summing to 6 s.", "HSE06+SOC single point with band energies, 3 runs (9 atoms, 25 k-points, light settings): from 1.8 min (bands at 12 k-points) to 3.1 min (bands at 9 k-points) on 16 vCPUs (Intel Xeon), summing to 7.0 min.", "BoltzTraP2, band interpolation and Boltzmann transport (9 atoms, 8 bands, 584 irreducible k-points): 7 s on 4 vCPUs (AMD EPYC).", "BoltzTraP2, band interpolation and search for valleys (9 atoms, 8 bands, 584 irreducible k-points): 5 s on 4 vCPUs (AMD EPYC).", "Together these used 4.7 vCPU-hours."]}}